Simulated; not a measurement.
{"formula": "ThCN", "space_group": "C2/m", "property": "relaxed structure and formation energy", "method": {"name": "r²SCAN", "program": "our DFT code", "known_error": "On compounds other than oxides and halides in our tests, it missed measured formation enthalpies by 0.06 eV per atom and volumes by 1.6% on average. Its competing phases and elements may have used one too. Put on one zero, their energies agreed within 0.13 meV per atom in nine of ten, but about one magnetic run in fifty ended in another state."}, "notes": ["A learned potential took the relaxation's first steps, and DFT finished it. No distortion of lower symmetry was looked for, except any that an order of spins or orbitals brings, so the crystal may be unstable against one.", "The values with spin–orbit coupling rest on a further run, with no atom moved. All the others leave it out. In our tests on ThN and ThTe, the coupling raised the formation energy by 0.01 eV per atom in our DFT code, but by 0.06 and 0.03 in VASP.", "The hull is built from a list of measured and predicted phases of these elements, in the same method. Most of those were relaxed by a learned potential and then loosely by DFT, which in a few left the potential's cell as it was.", "In our tests the cohesive energies of Th to Cm missed by up to 1 eV per atom.", "The formation energy is relative to fcc Th, graphite and N₂ molecules.", "Our list of phases has no other structure of this formula, so none was compared.", "Thorium has no stable isotope, so this crystal is radioactive.", "The gap in r²SCAN is typically 20 to 30% too narrow, by our tests."], "structure": {"cell": {"a": 7.004, "b": 3.966, "c": 7.352, "beta": 94.67}, "sites": [["Th", "4i", 0.1811, 0, 0.1997], ["C", "4i", 0.4647, 0, 0.5756], ["N", "4i", 0.1543, 0, 0.8774]], "relaxed_in": "r²SCAN", "before_relaxation": {"source": "a calculated one from the Materials Project", "space_group": "C2/m", "cell": {"a": 6.998, "b": 3.979, "c": 7.369, "beta": 94.01}, "sites": [["Th", "4i", 0.1792, 0, 0.1992], ["C", "4i", 0.4702, 0, 0.5789], ["N", "4i", 0.156, 0, 0.8776]]}}, "values": {"formation_energy_eV_per_atom": -1.142, "energy_above_hull_meV_per_atom": 30, "cohesive_energy_eV_per_atom": 7.26, "band_gap_eV": 1.64, "gap_is_direct": false, "least_direct_gap_eV": 2.17, "density_g_per_cm3": 8.42, "volume_Å3_per_atom": 16.96, "magnetic_order": "none", "formation_energy_with_spin_orbit_eV_per_atom": -1.141, "band_gap_with_spin_orbit_eV": 1.56, "least_direct_gap_with_spin_orbit_eV": 2.16, "dimensions_of_bonding": 3, "is_polar": false, "nearest_neighbours_Å": {"C–C": 1.25, "Th–N": 2.36}, "neighbours": {"Th": "4 N (1 at 2.36, 1 at 2.37 and 2 at 2.39 Å), 3 C (2 at 2.82 and 1 at 2.87 Å) and 9 Th at 3.72 to 4.02 Å [1 more C at 3.27 Å]", "C": "1 C at 1.25 Å and 3 Th (2 at 2.82 and 1 at 2.87 Å)", "N": "4 Th (1 at 2.36, 1 at 2.37 and 2 at 2.39 Å)"}, "lowest_mixture_of_other_formulas": [{"formula": "Th3N4", "space_group": "R-3m", "share_of_atoms": 0.583, "formation_energy_eV_per_atom": -1.84, "structure_is_from": "the Materials Project"}, {"formula": "ThC2", "space_group": "C2/c", "share_of_atoms": 0.25, "formation_energy_eV_per_atom": -0.393, "structure_is_from": "the Materials Project"}, {"formula": "C", "share_of_atoms": 0.167}], "energy_above_that_mixture_meV_per_atom": 30}, "notes_on_the_results": {"notes": ["Through its 3 C and 4 N, Th shares edges with 9 Th.", "The relaxed crystal is itself among the listed phases, one from the Materials Project, and the Materials Project or the COD lists a sample in its space group.", "No moments survive from a start with parallel spins.", "The band gap is indirect, from a point near k = (0, 0.65, 0) to the zone-boundary point k = (0, 0, 0.5). The least direct gap lies at the zone-boundary point k = (0, 0, 0.5). Here k is in the reciprocal axes of the conventional cell."]}, "run_times": {"relaxation_and_ground_state": ["Our DFT code, r²SCAN single point, 3 runs (6 atoms): from 5 s (64 k-points) to 9 s (384 k-points) on 4 vCPUs (AMD EPYC), summing to 23 s.", "Our DFT code, r²SCAN relaxation (6 atoms, 96 k-points, 6 steps): 11 s on 4 vCPUs (AMD EPYC).", "Our DFT code, r²SCAN single point with band energies, 2 runs (6 atoms, 96 k-points): 8 s (bands at 26 k-points) and 12 s (bands at 170 k-points) on 4 vCPUs (AMD EPYC).", "Our DFT code, r²SCAN+SOC single point with band energies (6 atoms, 64 k-points, bands at 13 k-points): 11 s on 4 vCPUs (AMD EPYC).", "Together these used 4.3 vCPU-minutes."]}}